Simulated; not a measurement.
{"formula": "Pu3Br7Cl", "space_group": "P3m1", "property": "orbital make-up of the electronic states", "method": {"name": "r²SCAN+rVV10, with Löwdin's projections of the states", "program": "our DFT code", "known_error": "In our tests on 61 crystals, our DFT code and VASP agreed within 0.05 eV on a centre and 1 point on a share nine times in ten, but another choice of orbitals often changes a share by 10 to 60% of itself, and typically moves a centre by 0.1 eV, or by 0.3 for an early metal's d and 0.7 for a metal's p."}, "notes": ["Our DFT code projects the states on free atoms' orbitals, made orthogonal by Löwdin's method, and our own script averages over energy, so counts and shares are approximate.", "A shell's centre is the mean energy of the middle 80% of its filled states, over all its element's atoms, and its marks are the means around their 10% and 90% points. Its count includes its share of the bonds, so a formally empty shell has one too.", "Energies are from the Fermi level, and states are counted down to −12 eV, or −17 for Pu 6d, Br 4p and Cl 3p. A shell may have gaps between its marks, so its centre is a mean and needn't be a level. Weight in a distant band can pull a mark far out, and the centre too.", "In reality the 5f states of Pu are much changed by spin–orbit coupling and by correlation, which are left out, so their figures are only a rough guide.", "Densities of states are of both spins, and are converged to about 5%, except beside narrow peaks and in dips. Those at the Fermi level are averaged over about 0.1 eV, so beside a steep edge they take in its tail.", "The rest of the states lies in shells that aren't named, such as most elements' outer s, or in no orbital, as between the atoms. Most metals' empty p shells aren't projected on, so their neighbours' counts and shares take in part of that weight.", "The d shell of Pu is wide enough to take in part of the neighbours' states, so its weight in the filled states and at the Fermi level can be too high.", "These states are calculated without spin–orbit coupling, which would split Br 4p.", "The remaining notes are on the crystal's structure and ground state.", "A partly filled 5f shell has several states in r²SCAN, and a calculation can end in one that is up to 0.1 eV per atom above the lowest, with another gap and another ranking of the magnetic orders. In our tests, r²SCAN's volumes for metals with moments on plutonium ran from 6% too small to 10% too large. In our tests, r²SCAN put plutonium's dihalides, Pu₂Cl₅ and Pu₂Br₅ 50 to 150 meV per atom below mixtures of the metal and the trihalide. That is doubtful, since a study of the phase diagram of Pu and PuCl₃ found no lower chloride (Los Alamos report LADC-5728).", "The ground state's moments on plutonium are the spins alone, without the orbital moments that spin–orbit coupling brings. The real moments on plutonium, and their order, may be quite different, and in many such metals they vanish.", "Without a U, r²SCAN+rVV10 can turn an insulating oxide or halide with moments into a metal.", "r²SCAN+rVV10 can give a metal moments that are too large, or that the real one lacks, and can choose the wrong order."], "caution": "The crystal's structure or ground state is in some doubt; see the notes after the results.", "structure": {"cell": {"a": 8.574, "c": 6.144}, "sites": [["Pu", "3d", 0.1681, 0.8319, 0], ["Br", "1a", 0, 0, 0.2626], ["Br", "3d", 0.4934, 0.5066, 0.2597], ["Br", "3d", 0.8372, 0.1628, 0.7511], ["Cl", "1b", "1/3", "2/3", 0.7692]], "relaxed_in": "r²SCAN+rVV10", "starting_structure": "a calculated one from the Alexandria database"}, "values": {"filled_shells": {"Pu 6d": {"electrons_per_atom": 1.6, "centre_eV": null, "lower_mark_eV": null, "upper_mark_eV": -3.7}, "Pu 5f": {"electrons_per_atom": 5.5, "centre_eV": -1.08, "lower_mark_eV": -2.3, "upper_mark_eV": -0.5}, "Br 4p": {"electrons_per_atom": 5.3, "centre_eV": -4.11, "lower_mark_eV": -5.1, "upper_mark_eV": -3.2}, "Cl 3p": {"electrons_per_atom": 5.3, "centre_eV": -5.75, "lower_mark_eV": -6.1, "upper_mark_eV": -4.7}}, "states_at_the_fermi_level_per_eV_per_atom": 0.77, "mean_states_per_eV_per_atom_in_ranges_from_the_fermi_level": {"−1.5 to 0 eV": 0.87, "−0.3 to 0 eV": 0.31, "0 to 0.3 eV": 0.6, "0 to 1.5 eV": 0.38}, "shares_at_the_fermi_level_percent": {"Pu 5f": 95, "Br 4p": 3, "Pu 6d": 2, "the rest": 1}, "states_at_the_fermi_level_per_eV_per_atom_of_its_element": {"Pu 6d": 0.05, "Pu 5f": 2.67, "Br 4p": 0.03, "Cl 3p": 0.039}}, "ground_state": {"method": "r²SCAN+rVV10", "program": "our DFT code", "energy_above_hull_meV_per_atom": 67, "magnetic_order": "ferromagnetic", "kind_of_order_is_decided_in_this_method": false}, "notes_on_the_results": {"notes": ["Part of Pu 6d lies far down, among the s bands, which pull its lower mark down to −16.1 eV, and can pull its centre too, which comes out at −6.20 eV, so neither is given as a value.", "Within 1.5 eV of the Fermi level the density of states, per eV and atom and averaged over about 0.1 eV, is highest (2.19) at −0.75 eV. It stays above half of that from −0.83 to −0.63 eV. Unaveraged, it is under 0.002, as in a gap or a very light band, from about +0.62 to +0.97 eV.", "The remaining notes are on the crystal's structure and ground state.", "The magnetic order is undecided, since an order that lay near or below parallel spins in rougher runs has no final run on this structure.", "A distortion to a lower symmetry strains the crystal by up to 0.5% and shifts atoms by up to 0.03 Å, which is averaged out in the structure that is given.", "The ground state's Fermi level lies about 0.1 eV above a gap of about 0.4 eV, with 1 electron between them for every 11 atoms. DFT can miss strong correlation in the 5f bands of plutonium, so the real states at the Fermi level may be quite different."]}, "run_times": {"this_property": ["Our DFT code, r²SCAN+rVV10 single point with density of states (22 atoms, 5×5×5 k-mesh, 10×10×10 k-mesh for the density of states, spin-polarised): 38 min on 16 vCPUs (Intel Xeon)."]}}